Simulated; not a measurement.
{"formula": "PdS2", "space_group": "Pbca", "property": "relaxed structure and formation energy", "method": {"name": "r²SCAN+rVV10", "program": "dft", "known_error": "On layered crystals in our tests, it missed measured formation enthalpies by 0.08 eV per atom and volumes by 1.9% on average. Its competing phases and elements may have used one too. Put on one zero, their energies agreed within 0.13 meV per atom in nine of ten, but about one magnetic run in fifty ended in another state."}, "notes": ["A learned potential took the relaxation's first steps, and DFT finished it. No distortion of lower symmetry was looked for, except any that an order of spins or orbitals brings, so the crystal may be unstable against one.", "The hull is built from a list of measured and predicted phases of these elements, in the same method. Most of those were relaxed by a learned potential and then loosely by DFT, which in a few left the potential's cell as it was.", "In our tests the cohesive energies of 22 transition metals missed by 0.4 eV per atom on average, and a compound carries its elements' errors in proportion."], "caution": "Some of these results are doubtful; see the notes after them.", "values": {"formation_energy_eV_per_atom": -0.343, "energy_above_hull_meV_per_atom": 0, "cohesive_energy_eV_per_atom": 3.88, "band_gap_eV": 0.07, "gap_is_direct": false, "least_direct_gap_eV": 0.98, "density_g_per_cm3": 4.95, "volume_Å3_per_atom": 19.07, "magnetic_order": "none", "dimensions_of_bonding": 2, "is_polar": false, "nearest_neighbours_Å": {"S–S": 2.09, "Pd–S": 2.33}, "neighbours": {"Pd": "6 S (4 at 2.33 and 2 at 3.25 Å) [PdS₄ square, angles 87 to 93°; 4 more S at 3.43 to 3.50 Å]", "S": "1 S at 2.09 Å and 3 Pd (2 at 2.33 and 1 at 3.25 Å)"}, "shortest_distances_of_other_pairs_Å": {"Pd–Pd": 3.9}, "lowest_mixture_of_other_formulas": [{"formula": "PdS", "space_group": "P4_2/m", "share_of_atoms": 0.667, "formation_energy_eV_per_atom": -0.469, "structure_is_from": "the Materials Project"}, {"formula": "S", "share_of_atoms": 0.333}], "energy_above_that_mixture_meV_per_atom": -30}, "measured": ["Measured at an unlisted temperature: a = 5.460 Å, b = 5.541 Å and c = 7.531 Å (Grønvold and Røst, Acta Crystallographica 10, 329, 1957; COD 2310589). The relaxed volume is 0.5% larger. In the measured cell, the relaxed fractional coordinates put every atom within 0.06 Å of its measured place.", "The measured enthalpy of formation is −0.27 ± 0.044 eV per atom, at 298 K, taken here to be of the form with space group Pbca (quoted by Hu et al., CALPHAD: Computer Coupling of Phase Diagrams and Thermochemistry, 2010).", "A measured enthalpy of formation is usually for about 298 K, and from the elements in their standard states. It includes zero-point motion and the heat that the compound and its elements take up from 0 K, which a calculated formation energy leaves out.", "Measured: band gap 0.7 eV.", "Measured: density 4.91 g/cm³.", "Measured: density 4.75 g/cm³.", "Measured: density 4.71 g/cm³ (orthorhombic).", "Measured: formation enthalpy -81.2 kJ/mol (298 K).", "Measured: formation enthalpy -78 kJ/mol, or -0.27 eV per atom (give or take 0.044, at 298 K).", "Measured: formation enthalpy -81 kJ/mol (298 K, thermochemical tables).", "Measured: volume 18.99 Å³/atom (diffraction)."], "structure": {"cell": {"a": 5.479, "b": 5.562, "c": 7.511}, "sites": [["Pd", "4a", 0, 0, 0], ["S", "8c", 0.1049, 0.1104, 0.4175]], "relaxed_in": "r²SCAN+rVV10", "before_relaxation": {"source": "a measured one from the Crystallography Open Database", "space_group": "Pbca", "cell": {"a": 5.46, "b": 5.541, "c": 7.531}, "sites": [["Pd", "4a", 0, 0, 0], ["S", "8c", 0.107, 0.112, 0.425]]}}, "notes_on_the_results": {"notes": ["With a gap as narrow as this crystal's, r²SCAN+rVV10 can put the wrong valley lowest, as it does in Ge.", "Through its 6 S, Pd shares corners with 12 Pd (Pd–S–Pd 112 to 114°).", "The strongest bonds, judged by their lengths, form layers, and the shortest contact between those is Pd–S at 3.25 Å.", "The formation energy is relative to fcc Pd (ferromagnetic in r²SCAN+rVV10, unlike the real metal; the moments lower that metal by about 10 meV per Pd atom) and orthorhombic S₈.", "Learned potentials relaxed some other structures of this formula and put them higher, and DFT didn't calculate them, so one may still be lower.", "No moments survive from a start with parallel spins.", "The band gap is indirect, from Γ to a point near k = (0.4, 0.46, 0). The least direct gap lies at a point near k = (0.26, 0, 0). Here k is in the reciprocal axes of the conventional cell.", "In r²SCAN+rVV10, a gap as narrow as this crystal's is often half the real one, or less."]}, "run_times": {"relaxation_and_ground_state": ["r²SCAN+rVV10 single point, 4 runs (12 atoms): from 8 s (72 k-points, light settings) to 15 s (192 k-points) on 4 vCPUs (AMD EPYC), summing to 46 s.", "r²SCAN+rVV10 relaxation, 2 runs (12 atoms): 8 s (200 k-points, 2 steps) and 11 s (72 k-points, 7 steps) on 16 vCPUs (AMD EPYC).", "r²SCAN+rVV10 single point with band energies (12 atoms, 96 k-points, bands at 117 k-points): 10 s on 16 vCPUs (AMD EPYC).", "r²SCAN+rVV10 single point with band energies, 2 runs (12 atoms, 96 k-points, bands at 16 k-points): 10 s each on 4 vCPUs (AMD EPYC).", "Together these used 12 vCPU-minutes."]}}